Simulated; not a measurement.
{"formula": "CaAg2F8", "space_group": "I422", "property": "electronic permittivity and Born charges", "method": {"name": "HSE06 perturbation theory, with the ions held, on the structure from r²SCAN", "program": "dft", "known_error": "In our tests of HSE06 on 19 crystals without moments, the electronic permittivity was typically 2% from the measured one, and at worst 35% too low."}, "notes": ["The indices and the reflectance, at normal incidence, hold well below the gap and above the vibrations, and the polarisability is by Clausius and Mossotti's relation. A single permittivity is a mean over directions, and the single index and the reflectance follow from the mean electronic permittivity. The principal indices are listed lowest first, and the birefringence is their spread.", "Tensors have x along a and y in the plane of a and b, and a Born tensor is that of the atom at its site's listed position, with a row for each direction of the field.", "The structure's stability wasn't tested in HSE06.", "The remaining notes are on the crystal's structure and ground state.", "In our tests on oxides and fluorides of Cu or Ag that is beyond divalent, the gap in r²SCAN was typically 45 to 65% narrower than HSE06's, which may itself be too wide."], "caution": "The crystal's structure or ground state is in some doubt; see the notes after the results.", "structure": {"cell": {"a": 5.5, "c": 10.569}, "sites": [["Ag", "4d", 0, 0.5, 0.25], ["Ca", "2a", 0, 0, 0], ["F", "16k", 0.1873, 0.3293, 0.6243]], "relaxed_in": "r²SCAN", "starting_structure": "a calculated one from the Open Quantum Materials Database"}, "values": {"electronic_permittivity": 2.58, "refractive_index": 1.61, "principal_refractive_indices": [1.582, 1.582, 1.654], "birefringence": 0.071, "reflectance_below_the_gap": 0.054, "electronic_polarisability_Å3_per_formula_unit": 13.2, "electronic_permittivity_tensor": [[2.5, 0, 0], [0, 2.5, 0], [0, 0, 2.74]], "born_charges_e": [{"site": "Ag", "mean": 2.36, "tensor": [[2.39, 0.49, 0], [0.49, 2.39, 0], [0, 0, 2.28]]}, {"site": "Ca", "mean": 2.75, "tensor": [[2.49, 0, 0], [0, 2.49, 0], [0, 0, 3.26]]}, {"site": "F", "mean": -0.93, "tensor": [[-1.09, 0.16, 0.57], [0.29, -0.73, -0.26], [0.57, -0.16, -0.98]]}]}, "ground_state": {"method": "r²SCAN", "program": "dft", "energy_above_hull_meV_per_atom": 6, "magnetic_order": "none"}, "notes_on_the_results": {"notes": ["The remaining notes are on the crystal's structure and ground state.", "The crystal lies 6 meV per atom above another structure of this formula, one built by analogy with a form of HgAu₂F₈, in space group P4/mcc."]}, "run_times": {"this_property": ["HSE06 single point (11 atoms, 32 k-points): 10 s on 16 vCPUs (AMD EPYC).", "HSE06 DFPT permittivity and Born charges with their ground state (11 atoms, 32 k-points, further k-points of its own for the field's response): 33 s on 16 vCPUs (AMD EPYC).", "Together these used 11 vCPU-minutes."]}}